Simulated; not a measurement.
{"formula": "FeRh14Cu", "space_group": "Amm2", "property": "relaxed structure and formation energy", "method": {"name": "r²SCAN", "program": "dft", "known_error": "On magnetic metals in our tests, it missed measured formation enthalpies by 0.08 eV per atom and volumes by 2% on average. Its competing phases and elements may have used any of our builds. Put on one zero, their energies agreed within 0.13 meV per atom in nine of ten, but about one magnetic run in fifty ended in another state."}, "notes": ["A learned potential took the relaxation's first steps, and DFT finished it. No distortion of lower symmetry was looked for, except any that an order of spins or orbitals brings, so the crystal may be unstable against one.", "The hull is built from a list of measured and predicted phases of these elements, in the same method. Most of those were relaxed by a learned potential and then loosely by DFT, which in a few left the potential's cell as it was.", "In our tests the cohesive energies of 22 transition metals missed by 0.4 eV per atom on average, and a compound carries its elements' errors in proportion.", "The states at the Fermi level are averaged over about 0.1 eV.", "A label such as Rh1 counts that element's sites, in the structure's order.", "The formation energy is relative to ferromagnetic bcc Fe, fcc Rh and fcc Cu.", "Our list of phases has no other structure of this formula, so none was compared.", "r²SCAN puts the magnetic metals Cr, Fe and Co too low in energy beside many of their compounds, so one that has been made can seem unstable, most of all where that element is among its competing phases. In our tests, the formation energies of CoSb, Co₂P, Zr₂Co, HfCo₂, FeGe, FeSi and Cr₃Si lay about 0.1 to 0.2 eV per atom above measured ones, but those of Pt's alloys with Cr or Fe (CrPt₃, FePt, FePt₃ and Fe₃Pt) lay about as far below.", "r²SCAN can give a metal moments that are too large, or that the real one lacks, and can choose the wrong order."], "structure": {"cell": {"a": 8.726, "b": 5.374, "c": 9.262}, "sites": [["Fe", "2a", 0, 0, 0], ["Rh", "2b", 0.5, 0, 0.1637], ["Rh", "2b", 0.5, 0, 0.6638], ["Rh", "4c", 0.246, 0, 0.8321], ["Rh", "4c", 0.2479, 0, 0.3314], ["Rh", "4d", 0, 0.2494, 0.7483], ["Rh", "4e", 0.5, 0.2494, 0.9145], ["Rh", "8f", 0.2469, 0.2488, 0.0811], ["Cu", "2a", 0, 0, 0.498]], "relaxed_in": "r²SCAN", "before_relaxation": {"source": "a calculated one from the Alexandria database", "space_group": "Amm2", "cell": {"a": 8.842, "b": 5.429, "c": 9.372}, "sites": [["Fe", "2a", 0, 0, 0], ["Rh", "2b", 0.5, 0, 0.1655], ["Rh", "2b", 0.5, 0, 0.6657], ["Rh", "4c", 0.2451, 0, 0.8339], ["Rh", "4c", 0.2475, 0, 0.3333], ["Rh", "4d", 0, 0.2493, 0.7494], ["Rh", "4e", 0.5, 0.2494, 0.9162], ["Rh", "8f", 0.2461, 0.249, 0.0829], ["Cu", "2a", 0, 0, 0.4992]]}}, "values": {"formation_energy_eV_per_atom": 0.011, "energy_above_hull_meV_per_atom": 45, "cohesive_energy_eV_per_atom": 5.28, "band_gap_eV": 0.0, "states_at_fermi_level_per_eV_per_atom": 1.26, "unenhanced_sommerfeld_coefficient_mJ_per_K2_per_mol_of_atoms": 2.97, "density_g_per_cm3": 11.93, "volume_Å3_per_atom": 13.57, "magnetic_order": "antiferromagnetic", "kind_of_order_is_decided_in_this_method": true, "net_moment_μB_per_formula_unit": 0.0, "dimensions_of_bonding": 3, "is_polar": true, "nearest_neighbours_Å": {"Fe–Rh": 2.64, "Rh–Rh": 2.65, "Rh–Cu": 2.66}, "neighbours": {"Fe": "10 Rh at 2.64 to 2.69 Å and 2 Cu at 2.69 Å [anticuboctahedron]", "Rh1, Rh2 and Rh6": "12 Rh at 2.67 to 2.71 Å [anticuboctahedron]", "Rh3": "11 Rh at 2.65 to 2.71 Å and 1 Fe at 2.65 Å [cuboctahedron]", "Rh4": "1 Cu at 2.66 Å and 11 Rh (2 at 2.66, 4 at 2.68 and 5 at 2.69 Å) [cuboctahedron]", "Rh5": "8 Rh at 2.65 to 2.69 Å, 2 Fe at 2.67 and 2.69 Å and 2 Cu at 2.68 Å [anticuboctahedron]", "Rh7": "1 Fe at 2.64 Å, 10 Rh at 2.65 to 2.70 Å and 1 Cu at 2.66 Å [cuboctahedron]", "Cu": "10 Rh (6 at 2.66 and 4 at 2.68 Å) and 2 Fe at 2.69 Å [anticuboctahedron]"}, "lowest_mixture_of_other_formulas": [{"formula": "Rh", "share_of_atoms": 0.792}, {"formula": "Fe3Rh4Cu", "space_group": "R-3m", "share_of_atoms": 0.167, "formation_energy_eV_per_atom": -0.207, "structure_is_by_analogy": true}, {"formula": "Cu", "share_of_atoms": 0.042}], "energy_above_that_mixture_meV_per_atom": 45}, "run_times": {"relaxation_and_ground_state": ["The learned potential PET-OMat, first guess at the structure, which DFT may not use (16 atoms): 6 s on 4 vCPUs (AMD EPYC).", "r²SCAN single point (16 atoms, 48 k-points, spin-polarised): 77 s on 4 vCPUs (Intel Xeon).", "r²SCAN relaxation, 3 runs (spin-polarised): from 32 s (32 atoms, 90 k-points, 4 steps) to 3.9 min (32 atoms, 400 k-points, 4 steps) on 16 vCPUs, summing to 5.3 min.", "r²SCAN single point (16 atoms, 180 k-points, light settings): 37 s on 4 vCPUs (Intel Xeon).", "r²SCAN single point, 11 runs (spin-polarised): from 28 s (16 atoms, 180 k-points, light settings) to 3.0 min (32 atoms, 400 k-points) on 16 vCPUs, summing to 11 min.", "r²SCAN single point with band energies (32 atoms, 400 k-points, bands at 120 k-points, spin-polarised): 4.9 min on 16 vCPUs (Intel Xeon).", "Together these used 5.8 vCPU-hours."]}}